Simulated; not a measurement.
{"film": "amorphous MgSiO₃", "guest": "V", "charge": "+2", "method": "Plane-wave PAW DFT in our DFT code, at Γ, in fixed periodic cells with one added atom of the guest. Many starts were proposed by a learned potential, and r²SCAN found every structure here, with a cutoff of 330 eV, coarse grids and a held total spin. Energies are single points at those structures, with a free spin and the program's search for lower electronic states, in r²SCAN, r²SCAN+rVV10 and PBEsol at 570 eV, and in HSE06 and DD-PBE0 at 510 eV. (The cutoffs are smooth, and the program's warnings quote their upper ends, 10% higher.) Another method may prefer another site, spin or path than r²SCAN's. DD-PBE0 is PBE0 with 1/ε∞ of exact exchange, here 0.4. A full shell with a wide gap was tested for a magnetic state only in r²SCAN. There is no spin–orbit coupling, and no thermal or zero-point term. A cell's highest filled and lowest empty Kohn–Sham levels are given where they lie at the guest, shifted for its images, which can put them outside the gap.", "cells": "The film is modelled by 5 periodic cells, with no surface, which were chosen from 8 for a low energy and a wide gap. They were quenched from the melt, with springs to keep hot anions from pairing: 5 by the learned potential NEP89, under 1 GPa, at a median of about 9 K/ps. The learned potential PET-MAD-S 1.6 then annealed each briefly and kept whichever of 210 or more local disturbances lowered it, and r²SCAN+rVV10 relaxed it to zero stress. This record uses 2 of them.", "check_against_measurements": "This film and charge haven't been checked. In the method's main check, which it missed, singly charged ions' barriers in SiO₂ and As₂Se₃ were about a quarter too low. Six looser comparisons were from 56% too low to 31% too high, and four disputed or doubtful measurements were missed by factors of 2 to 9.", "known_errors": "Cells' barriers scatter by a median 21% of their mean. A missed chain leaves a barrier too high, and a missed site too low. Searched twice as hard from another seed, 11 barriers under 2.8 eV moved by a mean of 7% (37% at worst). Higher ones are usually too high: 11 moved by a mean of 12% (39% at worst), mostly downwards. The RPA, at r²SCAN's structures, differed from 113 full shells' barriers by a mean of 4%, and VASP's r²SCAN from 14 barriers by 1%. In cells four times as large, 9 barriers at charge +1 moved by a mean of 1.4%, and 3 other saddles weren't found again. Real films have rarer and deeper traps, and other defects, than a few small cells do.", "film_alone": {"atoms_in_a_cell": {"Mg": 22, "O": 66, "Si": 22}, "density_g_per_cm3": 2.81, "r²SCAN_permittivity_at_Γ_as_a_median_of_three_cells": {"static": 7.14, "optical": 2.53}, "gap_at_Γ_eV": {"r²SCAN": 4.49, "r²SCAN+rVV10": 4.39, "PBEsol": 3.8, "HSE06": 5.57, "DD-PBE0": 7.84}}, "definitions": "A cell's barrier is the highest top on the lowest chain of hops found that takes the guest from its lowest site to a site at least 10 Å away, and counts from the lowest site. The search, in r²SCAN, pulled the guest from the low sites in many directions, ran elastic bands between some of them, converged the saddles that mattered, and relaxed to both sides of each. The other methods were run only at the first site and r²SCAN's one or two highest tops, so they can miss their own highest. It's that atom's own barrier, with no field and no other defect. The charge is the whole cell's, and the barrier has no correction for its images. The film's strain energy is that of its atoms as they stand, with the guest taken away, over the untouched film. Its lasting change compares the last site with the first, each emptied and relaxed. Two of the film's atoms count as bonded up to 0.33 Å over their covalent radii's sum, unless both are Si, Ge, B or P and they share two or more N, O or C neighbours. A bond is listed as broken or made only if their distance also changes by over 0.5 Å, and a metal's contacts with metals, Si or Ge aren't listed.", "this_charge's_mean_energy_over_the_stablest_at_mid-gap_eV": {"r²SCAN": 0.0, "HSE06": 0.0}, "methods_spread_percent_of_r²SCAN's": 10, "methods_agree_on_the_cells'_order": true, "rates": {"about": "log₁₀ of the rate a second of such a move, from each method's mean barrier, with an assumed prefactor of 10¹³ a second, no field, and the film and the charge unchanged. An error of 0.2 eV is 1.5 powers of ten at 400 °C.", "100 °C": {"r²SCAN": -17.7, "r²SCAN+rVV10": -17.7, "PBEsol": -15.4, "HSE06": -17.4, "DD-PBE0": -18.3, "r²SCAN's_slowest_and_fastest_cells": [-18.7, -16.6]}, "400 °C": {"r²SCAN": -4.0, "r²SCAN+rVV10": -4.0, "PBEsol": -2.7, "HSE06": -3.8, "DD-PBE0": -4.4, "r²SCAN's_slowest_and_fastest_cells": [-4.6, -3.4]}}, "by_cell": {"cell 1": {"search": "6 paths that a learned potential proposed, 203 pulls and 13 bands met 111 sites and 23 converged saddles, in 7,515 force calls, of which the last 3,824 gained little or nothing.", "r²SCAN": {"lowest_site": {"film's_bonds_changed": {"broken": {"Mg–O": 1}, "made": {"Mg–O": 1}}, "neighbours_Å": "O 2.08, O 2.10, O 2.21, O 2.33, O 2.51", "guest's_Bader_charge_e": 1.53, "cell's_moment_μB": 3.0, "guest's_Hirshfeld_moment_μB": 2.72, "highest_filled_level": {"over_the_film's_valence_edge_eV": 1.54, "share_on_the_guest": 0.85}, "film's_strain_energy_eV": 2.8, "atoms_within_3.6_Å_of_the_guest_xyz": "O 1.81 0.96 -0.35; O 0.75 -1.96 0.08; O 0.99 -0.15 1.97; O -1.19 0.04 -2.00; O -1.36 0.72 1.98; Mg 0.24 -2.04 1.94; O 0.15 2.86 0.41; Si 1.72 2.43 0.39; Si -0.09 0.50 3.00; O -1.79 -2.03 1.47; Mg 2.95 0.33 1.71; Mg 3.16 0.02 -1.42; Mg -3.00 -0.54 1.75; Si 1.79 -2.97 -0.62; Mg 0.25 -0.11 -3.52"}, "highest_top": {"distance_from_the_lowest_site_Å": 3.5, "film's_bonds_changed_since_then": {"broken": {"Mg–O": 3}, "made": {"Mg–O": 4}}, "neighbours_Å": "O 2.03, O 2.12, O 2.25, O 2.39, O 2.66", "guest's_Bader_charge_e": 1.52, "cell's_moment_μB": 3.0, "guest's_Hirshfeld_moment_μB": 2.7, "highest_filled_level": {"over_the_film's_valence_edge_eV": 0.79, "share_on_the_guest": 0.82}, "lowest_empty_level": {"over_the_film's_valence_edge_eV": 2.44, "share_on_the_guest": 0.85}, "film's_strain_energy_eV": 3.52, "atoms_within_3.6_Å_of_the_guest_xyz": "O 0.37 -0.04 2.00; O -2.07 -0.30 0.34; O 0.37 -0.92 -2.02; O 2.27 0.09 -0.75; O -0.97 -2.47 0.04; Mg -1.33 -1.01 2.25; Si 1.70 -0.04 -2.27; Si -2.29 -1.69 -0.54; O -1.18 1.50 -2.44; Si 1.86 -0.53 2.49; Mg 0.46 -2.93 -1.25; O -2.25 2.46 0.17; O 3.00 0.40 1.71; O 1.34 1.44 -2.89; Mg -1.28 -0.34 -3.26; O -2.28 -1.60 -2.15; O 2.05 -2.04 2.02; Si 0.09 2.48 -2.58"}, "hops": [{"top_eV": 2.35, "neighbours_at_the_top_Å": "O 2.03, O 2.12, O 2.25, O 2.39, O 2.66", "next_site_eV": 1.6, "neighbours_there_Å": "O 2.07, O 2.11, O 2.13, O 2.37", "guest_moves_Å": 4.3, "film's_largest_move_Å": 1.9, "lesser_sites_passed": 6}, {"top_eV": 2.23, "neighbours_at_the_top_Å": "O 2.06, O 2.17, O 2.43", "next_site_eV": 1.28, "neighbours_there_Å": "O 1.98, O 2.15, O 2.17, O 2.25, O 2.34", "guest_moves_Å": 2.3, "film's_largest_move_Å": 1.7, "lesser_sites_passed": 1}, {"top_eV": 1.62, "neighbours_at_the_top_Å": "O 1.94, O 2.00, O 2.09", "next_site_eV": 1.26, "guest_moves_Å": 2.3, "film's_largest_move_Å": 0.5, "lesser_sites_passed": 1}, {"top_eV": 2.26, "neighbours_at_the_top_Å": "O 2.08, O 2.15, O 2.17, O 2.24, O 2.49, O 2.58", "next_site_eV": 1.63, "neighbours_there_Å": "O 2.04, O 2.06, O 2.09, O 2.10, O 2.37, Mg 2.75", "guest_moves_Å": 1.9, "film's_largest_move_Å": 1.6, "lesser_sites_passed": 1}, {"top_eV": 1.97, "neighbours_at_the_top_Å": "O 2.00, O 2.01, O 2.07, O 2.08", "next_site_eV": 0.09, "neighbours_there_Å": "O 2.02, O 2.03, O 2.08, O 2.12, O 2.17, O 2.66", "guest_moves_Å": 2.3, "film's_largest_move_Å": 1.6}, {"top_eV": 2.31, "neighbours_at_the_top_Å": "O 2.03, O 2.04, O 2.07, O 2.11, O 2.15", "next_site_eV": 1.27, "neighbours_there_Å": "O 2.07, O 2.11, O 2.11, O 2.17, O 2.25, O 2.61", "guest_moves_Å": 3.3, "film's_largest_move_Å": 1.4, "lesser_sites_passed": 2}], "film's_bonds_changed_at_the_end": {"broken": {"Mg–O": 9}, "made": {"Mg–O": 7}}, "lasting_change_in_the_film_eV": 0.09}}, "cell 2": {"search": "5 paths that a learned potential proposed, 273 pulls and 14 bands met 126 sites and 36 converged saddles, in 11,290 force calls, of which the last 4,003 gained little or nothing.", "r²SCAN": {"lowest_site": {"film's_bonds_changed": {"broken": {"Mg–O": 13}, "made": {"Mg–O": 13}}, "neighbours_Å": "O 2.10, O 2.15, O 2.15, O 2.16, O 2.25, O 2.25", "guest's_Bader_charge_e": 1.52, "cell's_moment_μB": 3.0, "guest's_Hirshfeld_moment_μB": 2.65, "highest_filled_level": {"over_the_film's_valence_edge_eV": 2.13, "share_on_the_guest": 0.82}, "film's_strain_energy_eV": 3.6}, "highest_top": {"distance_from_the_lowest_site_Å": 9.5, "film's_bonds_changed_since_then": {"broken": {"Mg–O": 7}, "made": {"Mg–O": 7}}, "neighbours_Å": "O 2.02, O 2.04, O 2.11, O 2.16, O 2.32, O 2.65", "guest's_Bader_charge_e": 1.45, "cell's_moment_μB": 3.0, "guest's_Hirshfeld_moment_μB": 2.59, "highest_filled_level": {"over_the_film's_valence_edge_eV": 0.92, "share_on_the_guest": 0.81}, "lowest_empty_level": {"over_the_film's_valence_edge_eV": 3.11, "share_on_the_guest": 0.75}, "film's_strain_energy_eV": 2.34, "atoms_within_3.6_Å_of_the_guest_xyz": "O -0.52 1.27 1.48; O 2.02 0.17 0.28; O -1.69 1.00 -0.77; O -1.67 -1.33 0.37; O 0.97 -1.33 -1.63; Si 2.05 -1.39 -0.26; Si -2.33 -0.62 -0.95; O 1.21 -2.20 0.85; Si -1.94 1.69 0.88; Mg 1.34 1.32 2.16; O -1.57 -1.24 -2.25; Si -0.29 -2.29 -2.24; Mg -0.67 -3.13 0.77; O 0.42 1.71 -2.83; O 1.92 2.84 1.05"}, "hops": [{"top_eV": 1.89, "neighbours_at_the_top_Å": "O 1.93, O 2.01, O 2.07", "next_site_eV": 0.6, "neighbours_there_Å": "O 2.05, O 2.06, O 2.12, O 2.36", "guest_moves_Å": 2.8, "film's_largest_move_Å": 3.1, "lesser_sites_passed": 4}, {"top_eV": 2.04, "neighbours_at_the_top_Å": "O 1.92, O 2.08, O 2.25", "next_site_eV": 0.86, "guest_moves_Å": 3.6, "film's_largest_move_Å": 0.9, "lesser_sites_passed": 1}, {"top_eV": 1.88, "next_site_eV": 0.86, "neighbours_there_Å": "O 2.07, O 2.09, O 2.09, O 2.17, O 2.31, O 2.58", "guest_moves_Å": 2.9, "film's_largest_move_Å": 0.5}, {"top_eV": 1.63, "top_is": "the highest point of a pull or a band, as no saddle converged", "neighbours_at_the_top_Å": "O 2.04, O 2.05, O 2.08, O 2.10, O 2.54", "next_site_eV": 1.21, "neighbours_there_Å": "O 2.06, O 2.07, O 2.11, O 2.23, O 2.26, O 2.27, Mg 2.64", "guest_moves_Å": 1.5, "film's_largest_move_Å": 0.6}, {"top_eV": 1.91, "neighbours_at_the_top_Å": "O 2.05, O 2.06, O 2.16, O 2.25, O 2.37", "next_site_eV": 1.48, "guest_moves_Å": 2.0, "film's_largest_move_Å": 1.5, "lesser_sites_passed": 3}, {"neighbours_at_the_top_Å": "O 2.02, O 2.04, O 2.11, O 2.16, O 2.32, O 2.65", "next_site_eV": 1.44, "neighbours_there_Å": "O 2.04, O 2.07, O 2.09, O 2.17, O 2.30", "guest_moves_Å": 2.5, "film's_largest_move_Å": 1.5, "lesser_sites_passed": 1}], "film's_bonds_changed_at_the_end": {"broken": {"Mg–O": 6}, "made": {"Mg–O": 7}}, "lasting_change_in_the_film_eV": -1.57}}}, "run_times": ["further relaxations at one charge, in r²SCAN at the searches' cutoff, in our DFT code, 2 runs (111 atoms): 113 to 134 s each on one H100.", "a stretch of the search for hops, in r²SCAN at the searches' cutoff, in our DFT code, 4 runs (111 atoms): 807 to 1,699 s each on one H100.", "searches for saddles and their ends with a learned potential, and not DFT, 4 runs (111 atoms): 511 to 743 s each on one shared H100.", "saddles from proposed paths, in r²SCAN at the searches' cutoff, in our DFT code, 2 runs (111 atoms): 176 to 230 s each on one H100.", "single points in r²SCAN, with the search for lower states, in our DFT code, 8 runs (110 to 111 atoms): 175 to 1,043 s each on 8 vCPUs (AMD EPYC 9755).", "single points in r²SCAN, then r²SCAN+rVV10, then PBEsol, with the search for lower states, in our DFT code, 6 runs (111 atoms): 254 to 437 s each on 8 vCPUs (AMD EPYC 9755).", "single points in HSE06, then DD-PBE0, with the search for lower states, in our DFT code, 6 runs (111 atoms): 28 to 41 s each on one H100.", "relaxations of the film with the guest taken out, in r²SCAN at the searches' cutoff, in our DFT code, 2 runs (110 atoms): 186 to 1,116 s each on 4 vCPUs (AMD EPYC 9755).", "bands that could complete a lower chain, in r²SCAN at the searches' cutoff, in our DFT code (111 atoms): 138 s on one H100."]}